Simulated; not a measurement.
{"film": "amorphous In–Ga–Zn oxide (In:Ga:Zn = 3:2:1)", "defect": "one added H", "method": "Plane-wave PAW DFT in VASP 6.6.1, with the potentials In_d, Ga_d_GW, Zn, O and H, at 450 eV, in a periodic amorphous cell of about 72 metal atoms, made self-consistent at the one k-point (¼, ¼, ¼). Each run begins with a rough one in PBEsol, which in a charged cell gives a BRMIX warning, as it starts from neutral atoms. Every run is a single point at a structure that r²SCAN relaxed in our DFT code, in a cell that a learned potential had quenched. A defect's structure is a minimum from a search about one site. It needn't be the lowest there, nor its charge the stable one. The cell has one defect for about 100 O, and a uniform background cancels any charge. Its O are matched to the perfect film's by the least movement, which also names any vacant site, and a distance from the defect is from the nearest of that site and its H. The O K edge is the absorption of X-rays by one O's 1s electron, in the dipole approximation, as the mean of three polarisations. The cell is made self-consistent, without spin, with a whole 1s electron or half of one taken from that O and from the cell, in the meta-GGA r²SCAN or LAK. With that density held, the empty levels are found at four special k-points. A line's energy is its level, plus the cost in total energy of the whole hole in the same functional, plus one constant for each method, which puts crystalline ZnO's highest peak at 537.6 eV, the median of seven published spectra, which span 1.1 eV. Lines are Gaussians, 1 eV wide at half height, and there are no vibrations or excitations of a second electron. Everything is for 528 to 548 eV. The edge is where the cross-section first reaches 0.25 Mb, the mean energy is weighted by it, and a peak is a maximum that stands out by 3% of the highest. An initial-state shift is the depth of r²SCAN's 1s level with no hole, less the mean in the perfect cell. For that, the levels of the half of the atoms that lie furthest from the defect are aligned with the perfect cell's. The O is the hydroxyl's, or at a vacancy the one within 4 Å whose level the vacancy changes most, up or down. It's compared with the O at the same site of the perfect film. A film's spectrum would be the mean over all its O. The initial-state shifts aren't corrected for the charged defect's periodic images or background. In, Ga and Zn count as bonded to O within 2.65, 2.35 and 2.5 Å, and to H within 2.45, 2.2 and 2.25, and H to O within 1.3.", "film's_making": "The film is modelled by 8 cubic, periodic and stoichiometric cells of 174 atoms, with no surface and no hydrogen of their own. A learned potential cooled each from a melt, at 10 K/ps from 1,900 to 700 K, at no pressure. r²SCAN relaxed the cells to zero pressure, though a cube keeps a shear stress of about 1 GPa, and aged them: it put a vacancy (neutral, and +2) or a proton at each O, or a hydride beside each metal atom, relaxed, undid that and relaxed again, and kept any form that was over 0.04 eV lower with no O–O or metal–metal bond. A wider search can still find lower ones. A sputtered or ALD film isn't made so, and its structure may differ.", "known_errors": "At three sites in r²SCAN with a whole hole, a 3×3×3 mesh in place of the four k-points changed the cross-section by 1% on average, and moved the edge and peaks by at most 0.1 eV, though a faint peak can come or go. No larger cell was tried, and no second code has repeated a spectrum.", "lab_check": "Six measured peaks of crystalline β-Ga₂O₃, In₂O₃ and Mg(OH)₂ were compared with our nearest ones. On the scale that we had fixed beforehand, from the highest peaks of ZnO and MgO, r²SCAN's with a whole hole were 1.0 eV off on average, or 30% of the peaks' spacing, which misses our bar of 15%. That matched different peaks of MgO, so after seeing the spectra we set the scale here on ZnO alone. On it the miss is 0.5 eV (15%) with a whole hole in either functional, which is no fresh test. Half a hole does as well on the oxides, but gives no separate first peak in the hydroxide. The heights weren't checked, and we found no measured spectrum of a film like these or of a defect.", "series": "O K edges: added H atoms in amorphous In–Ga–Zn oxide (In:Ga:Zn = 3:2:1)", "cell": {"name": "cell 1, site 154", "atoms_with_no_defect": "In36 Ga24 Zn12 O102", "side_Å": 13.07, "film's_density_g/cm³": 6.15}, "charge": "+1", "hydrogen_is": "a hydroxyl", "atoms_within_4_Å_of_the_defect_or_described_below,_by_their_numbers_in_this_cell,_xyz_in_Å": "H 174: 0.00 0.00 0.00; O 120: -0.13 0.95 0.16; O 140: 0.57 -1.75 0.20; Zn 61: 1.82 1.47 0.57; Ga 44: 0.84 -1.29 2.01; In 2: -1.98 1.50 -0.80; O 83: -1.81 -0.24 -2.00; In 30: -0.12 -1.40 -2.48; O 144: 1.94 0.17 2.12; Ga 59: -0.97 -2.79 0.24; O 101: 2.90 0.62 -0.74; Ga 56: -2.36 -0.68 2.14; O 84: -0.78 -1.57 2.78; O 100: -3.20 0.35 0.77; In 6: -0.45 2.43 2.32; O 154: 0.72 0.43 -3.33; O 146: -1.63 0.89 2.96; O 76: 1.97 -1.87 -2.35; O 136: -2.61 -2.30 0.94; O 111: -0.91 -3.13 -1.56; O 158: 1.22 3.09 1.42; O 102: -1.92 3.02 0.86; In 8: 2.70 0.21 -2.68; In 22: 2.35 -3.09 -0.68; O 164: -1.38 2.82 -2.43", "O": "atom 120", "is": "a hydroxyl's O", "neighbours_(and_how_many_O_each_metal_has)": "Zn at 2.05 Å (5 O), In at 2.16 Å (6 O), In at 2.63 Å (6 O); H at 0.975 Å", "from_the_defect_Å": 0.97, "in_the_perfect_film": "Zn at 2.05 Å (5 O), Ga at 2.09 Å (5 O), In at 2.23 Å (6 O), In at 2.26 Å (6 O)", "moved_from_there_Å": 0.56, "initial-state_shift_in_r²SCAN_eV": 0.52, "of_which_the_change_from_the_perfect_film_eV": 0.82, "absorption_in_the_perfect_film": {"cross-section_in_Mb_at_every_0.5_eV_from_528_eV": {"r²SCAN, whole hole": "0.00 0.00 0.00 0.00 0.01 0.03 0.10 0.21 0.41 0.68 0.88 1.01 1.08 0.96 0.65 0.47 0.47 0.58 0.71 0.81 0.85 0.82 0.76 0.69 0.63 0.56 0.51 0.46 0.40 0.38 0.39 0.39 0.35 0.35 0.38 0.38 0.35 0.31 0.31 0.32 0.33", "r²SCAN, half a hole": "0.00 0.00 0.00 0.01 0.03 0.08 0.15 0.27 0.44 0.63 0.82 1.05 1.22 1.02 0.69 0.55 0.60 0.73 0.84 0.91 0.95 0.93 0.93 0.92 0.84 0.75 0.69 0.60 0.53 0.51 0.51 0.47 0.42 0.44 0.46 0.43 0.38 0.36 0.38 0.39 0.37", "LAK, whole hole": "0.00 0.00 0.00 0.00 0.01 0.05 0.12 0.24 0.44 0.69 0.86 0.96 1.02 0.90 0.62 0.46 0.48 0.57 0.68 0.75 0.79 0.78 0.72 0.66 0.61 0.55 0.50 0.46 0.41 0.38 0.40 0.40 0.35 0.34 0.38 0.37 0.34 0.31 0.31 0.31 0.31"}, "peaks_in_eV_(and_Mb)": {"r²SCAN, whole hole": "534.0 (1.08), 538.0 (0.85), 545.2 (0.39)", "r²SCAN, half a hole": "534.0 (1.22), 538.0 (0.95)", "LAK, whole hole": "534.0 (1.02), 538.1 (0.79), 545.2 (0.38)"}, "edge_eV": {"r²SCAN, whole hole": 531.62, "r²SCAN, half a hole": 531.45, "LAK, whole hole": 531.53}, "mean_energy_eV": {"r²SCAN, whole hole": 538.38, "r²SCAN, half a hole": 538.58, "LAK, whole hole": 538.38}}, "absorption_with_the_defect": {"cross-section_in_Mb_at_every_0.5_eV_from_528_eV": {"r²SCAN, whole hole": "0.00 0.00 0.00 0.00 0.00 0.00 0.00 0.01 0.03 0.08 0.18 0.35 0.56 0.71 0.87 1.00 0.95 0.82 0.76 0.77 0.96 1.26 1.35 1.15 0.94 0.83 0.69 0.56 0.46 0.39 0.37 0.36 0.33 0.32 0.30 0.29 0.29 0.30 0.34 0.38 0.39", "r²SCAN, half a hole": "0.00 0.00 0.00 0.00 0.00 0.00 0.01 0.02 0.05 0.10 0.19 0.32 0.43 0.55 0.72 0.82 0.74 0.63 0.60 0.63 0.75 1.00 1.26 1.33 1.32 1.39 1.29 1.03 0.78 0.65 0.58 0.52 0.47 0.42 0.36 0.33 0.33 0.36 0.41 0.45 0.44", "LAK, whole hole": "0.00 0.00 0.00 0.00 0.00 0.00 0.00 0.01 0.03 0.08 0.16 0.32 0.55 0.73 0.88 1.04 1.00 0.83 0.75 0.75 0.88 1.17 1.32 1.16 0.93 0.80 0.68 0.56 0.48 0.40 0.36 0.35 0.33 0.32 0.31 0.29 0.29 0.29 0.33 0.37 0.39"}, "peaks_in_eV_(and_Mb)": {"r²SCAN, whole hole": "535.6 (1.00), 538.9 (1.36)", "r²SCAN, half a hole": "535.5 (0.82), 540.5 (1.39)", "LAK, whole hole": "535.6 (1.05), 539.0 (1.32)"}, "edge_eV": {"r²SCAN, whole hole": 533.25, "r²SCAN, half a hole": 533.26, "LAK, whole hole": 533.3}, "mean_energy_eV": {"r²SCAN, whole hole": 539.24, "r²SCAN, half a hole": 539.96, "LAK, whole hole": 539.23}}, "change_from_the_perfect_film_eV": {"edge": {"r²SCAN, whole hole": 1.63, "r²SCAN, half a hole": 1.81, "LAK, whole hole": 1.78}, "mean energy": {"r²SCAN, whole hole": 0.87, "r²SCAN, half a hole": 1.38, "LAK, whole hole": 0.86}}, "run_times": ["r²SCAN ground state, with core levels and field gradients, in VASP, 2 runs (174 to 175 atoms): 689 to 734 s each on 16 vCPUs (AMD EPYC).", "r²SCAN single point with a core hole, and its absorption at that density, in VASP, 2 runs (174 to 175 atoms): 1,778 to 1,857 s each on 16 vCPUs (AMD EPYC).", "r²SCAN single point with half a core hole, and its absorption at that density, in VASP, 2 runs (174 to 175 atoms): 2,371 to 3,129 s each on 16 vCPUs (Intel Xeon).", "LAK single point with a core hole, and its absorption at that density, in VASP, 2 runs (174 to 175 atoms): 2,348 to 2,366 s each on 16 vCPUs (Intel Xeon).", "LAK ground state, with core levels and field gradients, in VASP, 2 runs (174 to 175 atoms): 748 to 875 s each on 16 vCPUs (AMD EPYC)."]}